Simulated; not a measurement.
{"formula": "EuAsO4", "space_group": "I4_1/amd", "property": "orbital make-up of the electronic states", "method": {"name": "r²SCAN, with Löwdin's projections of the states", "program": "our DFT code", "known_error": "In our tests on 61 crystals, our DFT code and VASP agreed within 0.05 eV on a centre and 1 point on a share nine times in ten, but another choice of orbitals often changes a share by 10 to 60% of itself, and typically moves a centre by 0.1 eV, or by 0.3 for an early metal's d and 0.7 for a metal's p."}, "notes": ["Our DFT code projects the states on free atoms' orbitals, made orthogonal by Löwdin's method, and our own script averages over energy, so counts and shares are approximate.", "A shell's centre is the mean energy of the middle 80% of its filled states, over all its element's atoms, and its marks are the means around their 10% and 90% points. Its count includes its share of the bonds, so a formally empty shell has one too.", "What a shell has below the lowest energy that is counted, as in the 2s bands of N, O and F, is left out, so its count can be short.", "Energies are from the valence-band top, and states are counted down to −12 eV, or −17 for As 4s. A shell may have gaps between its marks, so its centre is a mean and needn't be a level. Weight in a distant band can pull a mark far out, and the centre too.", "The shares of the highest filled and the lowest empty state are means over any states that are degenerate with them. Those within 0.3 eV can differ, since a flatter band nearby can outweigh that state.", "The rest of the states lies in shells that aren't named, such as most elements' outer s, or in no orbital, as between the atoms. Most metals' empty p shells aren't projected on, so their neighbours' counts and shares take in part of that weight.", "The d shell of Eu is wide enough to take in part of the neighbours' states, so its weight in the filled states can be too high.", "These states are calculated without spin–orbit coupling, which would split Eu 4f.", "The remaining notes are on the crystal's structure and ground state.", "A real form can lie above another if it is made at high pressure or temperature. DFT can also misrank two forms, as r²SCAN puts rutile above anatase, and hcp Co above bcc.", "r²SCAN puts Eu's filled 4f levels too high, which narrows the gap of a compound of divalent Eu or closes it, and its volume can be 5% too small. It also binds trivalent Eu too weakly, by about 0.6 eV for each Eu atom beyond its usual error, in our test against measurement.", "Beside the open 4f shell of trivalent Ce, Eu or Yb, the gap in r²SCAN usually opens at the 4f levels, and was 4 to 8 times too narrow in our tests on five oxides.", "r²SCAN can choose the wrong magnetic order, or give one to a crystal that really has none."], "caution": "The crystal's structure or ground state is in some doubt; see the notes after the results.", "structure": {"origin_choice": 2, "cell": {"a": 7.195, "c": 6.379}, "sites": [["Eu", "4a", 0, 0.75, 0.125], ["As", "4b", 0, 0.25, 0.375], ["O", "16h", 0, 0.0706, 0.2042]], "relaxed_in": "r²SCAN", "starting_structure": "a measured one from the Crystallography Open Database"}, "values": {"filled_shells": {"Eu 5d": {"electrons_per_atom": 1.1, "centre_eV": -2.93, "lower_mark_eV": -5.7, "upper_mark_eV": -1.2}, "Eu 4f": {"electrons_per_atom": 6.1, "centre_eV": -0.89, "lower_mark_eV": -1.7, "upper_mark_eV": -0.2}, "As 4s": {"electrons_per_atom": 0.5, "centre_eV": -8.05, "lower_mark_eV": -9.3, "upper_mark_eV": -7.6}, "As 4p": {"electrons_per_atom": 1.2, "centre_eV": -4.57, "lower_mark_eV": -5.1, "upper_mark_eV": -3.4}, "O 2p": {"electrons_per_atom": 4.9, "centre_eV": -2.19, "lower_mark_eV": -5.3, "upper_mark_eV": -0.6}}, "shares_within_0.3_eV_of_the_valence_band_top_percent": {"Eu 4f": 60, "O 2p": 37, "Eu 5d": 1, "the rest": 2}, "shares_within_0.3_eV_of_the_conduction_band_bottom_percent": {"Eu 4f": 90, "O 2p": 8, "the rest": 1}, "shares_of_the_highest_filled_state_percent": {"O 2p": 57, "Eu 4f": 41, "the rest": 2}, "shares_of_the_lowest_empty_state_percent": {"Eu 4f": 95, "O 2p": 3, "the rest": 1}, "other_spins_edge_below_the_valence_band_top_eV": 0.32, "other_spins_edge_above_the_conduction_band_bottom_eV": 3.77, "top_and_bottom_have_opposite_spins": false}, "ground_state": {"method": "r²SCAN", "program": "our DFT code", "energy_above_hull_meV_per_atom": 9, "magnetic_order": "ferromagnetic", "kind_of_order_is_decided_in_this_method": false}, "notes_on_the_results": {"notes": ["The remaining notes are on the crystal's structure and ground state.", "The crystal lies 9 meV per atom above another structure of this formula, one built by analogy with a form of NdAsO₄, in space group I4_1/a.", "Its Eu has a moment of about 6 μB, which marks it as trivalent, or nearly so. The real trivalent ion has no moment in its ground state, since its orbital moment, which is left out here, cancels its spin. r²SCAN also puts its one empty majority-spin 4f level at or just above the Fermi level, which closes any real gap or makes it far too narrow.", "The magnetic order is undecided, since an order that lay near or below parallel spins in rougher runs has no final run on this structure.", "A distortion to a lower symmetry shifts atoms by up to 0.01 Å, which is averaged out in the structure that is given."]}, "run_times": {"this_property": ["Our DFT code, r²SCAN single point with density of states (48 atoms, 4×4×4 k-mesh, 392-point k-mesh for the density of states, spin-polarised): 30 min on 32 vCPUs (Intel Xeon)."]}}